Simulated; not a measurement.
{"material": "amorphous Tm₂O₃ on Ge", "family": "amorphous insulators on silicon, germanium and other cubic channels", "design": {"channel": "Ge", "host": "Tm", "guest": null, "share": 0.4, "nitrogen": 0}, "what": "one periodic stack of amorphous Tm₂O₃ and Ge(001), with two interfaces", "formula": "Tm48Ge88O88", "method": "A stack is periodic, with two abrupt interfaces on Ge(001), and has no native oxide, interlayer, hydrogen or fixed charge. The insulator has just enough extra anions to take the electrons of the faces' cut bonds. The insulator was melted and quenched between the faces by the learned potential PET-MAD, with every mass set to 25 u, under restraints that keep the channel whole, its back bonds free of anions, the anions apart and the film unpolarised. Then r²SCAN relaxed it for up to about eight steps at one k-point, with the channel's inner planes held, and lined up the two sides by the potentials at their atoms. The insulator's edges are medians over 6 cells of the glass alone, which PET-MAD quenched and r²SCAN relaxed. They are from PBE0 with 1/ε∞ of exact exchange, in one snapshot of PET-MAD's zero-point and 300 K vibrations. The channel's edges are HSE06's at r²SCAN's lattice, with the valence edge raised as spin–orbit coupling raises r²SCAN's. The code is our DFT code, but for the channel's lattice and spin–orbit shift and the glass's ε∞, which are VASP's.", "check_against_measurements": {"summary": "This method failed its check, against internal photoemission from one group on 12 channels and photoemission from seven groups on silicon. Between channels, a change in the insulator's conduction edge over the channel's valence edge was 0.68 eV off (root mean square), where 0.5 was allowed and predicting no change gives 0.70. A change of insulator was 0.69 eV off for electrons, against 0.64, and 0.87 for holes, against 0.92. Without silica, both were about twice as far off as predicting no change. Against internal photoemission, the conduction edges of insulators other than silica lay 0.5 eV too low on silicon, on average, and 0.5 eV too high on germanium. Barriers for holes were 0.7 eV too high on average, and Al₂O₃'s and HfO₂'s on silicon 0.9 to 2.3 eV too high. Nine of the alloy channels weren't compared, SiGe among them. The channel's gap, which the barrier for electrons subtracts, is unchecked, as are the density, the permittivity and the bonds.", "properties": {}}, "known_limit": "Where our DFT code holds a lanthanide's 4f shell in the core, it uses pslibrary's PAW files with an added f projector. That projector was set by agreement with VASP, so a repeat in VASP isn't wholly independent.", "caveats": ["The potential feels no long-range field, and it sets where the ions near the interface end up, and so the interface's dipole. Melting eight pairs again in r²SCAN moved their mean barriers by up to 0.7 eV, and the standard errors leave that out.", "A stack has a gap if r²SCAN gives it over 0.3 eV at its one k-point. The others are averaged in, and the mean is unsound if they are the majority.", "The learned potential treated Tm as Lu. DFT has Tm with its 4f shell in the core, so the edges leave out any 4f levels.", "By our own rule, a cell is partly crystallised if its cations' strongest Bragg peak is over half a perfect crystal's. Glassy ones have 0.15 to 0.4 of it, and some lie between.", "The hybrid's gaps of these glasses can miss those of real films by about 2 eV either way. Silica's is 9.9 eV against a measured 8.9 (Afanas'ev and Stesmans, 2000)."], "this_stack": {"electron_barrier_ev": 3.163, "hole_barrier_ev": 1.876, "r2scan_gap_at_one_k_point_ev": 0.048}, "mean_of_all_stacks": {"electron_barrier_ev": 2.851, "hole_barrier_ev": 2.188, "percent_with_a_gap": 70.0}, "partly_crystallised": false, "strongest_bragg_peak_of_the_cations": 0.279, "mean_atom_of_the_channel_faces": {"bonds_to_insulator_anions": 1.938, "bonds_to_insulator_cations": 0.0, "bonds_along_the_face": 0.125, "share_with_under_four_bonds": 0.125}, "largest_force_left_ev_angstrom": 0.083, "quench_ps": 13.8, "structure_from_learned_potential": {"lattice_angstrom": [[11.361, 0.0, 0.0], [0.0, 11.361, 0.0], [0.0, 0.0, 31.25]], "sites_fractional": [["Ge", 0.0524, 0.0447, 0.4425], ["Ge", 0.2036, 0.2059, 0.4424], ["Ge", 0.9992, 0.4883, 0.4489], ["Ge", 0.2602, 0.7746, 0.48], ["Ge", 0.4696, 0.9896, 0.4559], ["Ge", 0.7986, 0.2701, 0.4574], ["Ge", 0.526, 0.5193, 0.4566], ["Ge", 0.7357, 0.7334, 0.4589], ["Ge", 0.1267, 0.374, 0.4022], ["Ge", 0.3727, 0.1225, 0.4051], ["Ge", 0.1408, 0.8652, 0.4117], ["Ge", 0.3709, 0.6375, 0.4169], ["Ge", 0.6396, 0.3748, 0.4134], ["Ge", 0.8818, 0.1281, 0.4061], ["Ge", 0.618, 0.8712, 0.4136], ["Ge", 0.8734, 0.6282, 0.41], ["Ge", 0.9993, 0.2511, 0.3596], ["Ge", 0.2499, 0.9943, 0.3619], ["Ge", 0.0024, 0.7526, 0.3657], ["Ge", 0.2591, 0.5078, 0.3654], ["Ge", 0.5063, 0.2547, 0.366], ["Ge", 0.7462, 0.9977, 0.3666], ["Ge", 0.4963, 0.7491, 0.3658], ["Ge", 0.7521, 0.5005, 0.3643], ["Ge", 0.125, 0.125, 0.3181], ["Ge", 0.375, 0.375, 0.3181], ["Ge", 0.125, 0.625, 0.3181], ["Ge", 0.375, 0.875, 0.3181], ["Ge", 0.625, 0.125, 0.3181], ["Ge", 0.875, 0.375, 0.3181], ["Ge", 0.625, 0.625, 0.3181], ["Ge", 0.875, 0.875, 0.3181], ["Ge", 0.0, 0.0, 0.2727], ["Ge", 0.25, 0.25, 0.2727], ["Ge", 0.0, 0.5, 0.2727], ["Ge", 0.25, 0.75, 0.2727], ["Ge", 0.5, 0.0, 0.2727], ["Ge", 0.75, 0.25, 0.2727], ["Ge", 0.5, 0.5, 0.2727], ["Ge", 0.75, 0.75, 0.2727], ["Ge", 0.125, 0.375, 0.2272], ["Ge", 0.375, 0.125, 0.2272], ["Ge", 0.125, 0.875, 0.2272], ["Ge", 0.375, 0.625, 0.2272], ["Ge", 0.625, 0.375, 0.2272], ["Ge", 0.875, 0.125, 0.2272], ["Ge", 0.625, 0.875, 0.2272], ["Ge", 0.875, 0.625, 0.2272], ["Ge", 0.0, 0.25, 0.1818], ["Ge", 0.25, 0.0, 0.1818], ["Ge", 0.0, 0.75, 0.1818], ["Ge", 0.25, 0.5, 0.1818], ["Ge", 0.5, 0.25, 0.1818], ["Ge", 0.75, 0.0, 0.1818], ["Ge", 0.5, 0.75, 0.1818], ["Ge", 0.75, 0.5, 0.1818], ["Ge", 0.125, 0.125, 0.1363], ["Ge", 0.375, 0.375, 0.1363], ["Ge", 0.125, 0.625, 0.1363], ["Ge", 0.375, 0.875, 0.1363], ["Ge", 0.625, 0.125, 0.1363], ["Ge", 0.875, 0.375, 0.1363], ["Ge", 0.625, 0.625, 0.1363], ["Ge", 0.875, 0.875, 0.1363], ["Ge", 0.9992, 0.0024, 0.0882], ["Ge", 0.2488, 0.2512, 0.0899], ["Ge", 0.9957, 0.4984, 0.0926], ["Ge", 0.2501, 0.7583, 0.0914], ["Ge", 0.4926, 0.0039, 0.0889], ["Ge", 0.7488, 0.2581, 0.0881], ["Ge", 0.499, 0.5038, 0.0886], ["Ge", 0.7466, 0.7579, 0.0921], ["Ge", 0.1125, 0.3699, 0.0463], ["Ge", 0.358, 0.1212, 0.0408], ["Ge", 0.143, 0.8912, 0.0434], ["Ge", 0.3826, 0.646, 0.0456], ["Ge", 0.6266, 0.3856, 0.0398], ["Ge", 0.8788, 0.137, 0.0419], ["Ge", 0.6159, 0.8713, 0.0455], ["Ge", 0.8855, 0.6401, 0.0512], ["Ge", 0.0255, 0.2292, 0.9897], ["Ge", 0.2354, 0.0073, 0.982], ["Ge", 0.033, 0.7407, 0.0034], ["Ge", 0.2271, 0.5255, 0.0139], ["Ge", 0.5092, 0.2331, 0.9991], ["Ge", 0.7332, 0.0163, 0.004], ["Ge", 0.5269, 0.7345, 0.9859], ["Ge", 0.7512, 0.547, 0.0022], ["O", 0.015, 0.2511, 0.6643], ["O", 0.6294, 0.6276, 0.4792], ["O", 0.9074, 0.1004, 0.867], ["O", 0.6402, 0.8839, 0.774], ["O", 0.6976, 0.3595, 0.8088], ["O", 0.9634, 0.5014, 0.6721], ["Tm", 0.7649, 0.0215, 0.7445], ["O", 0.4292, 0.0227, 0.6655], ["O", 0.261, 0.2756, 0.8584], ["O", 0.9732, 0.6137, 0.8859], ["O", 0.519, 0.8586, 0.951], ["Tm", 0.0795, 0.2113, 0.8649], ["O", 0.9091, 0.3751, 0.4727], ["O", 0.756, 0.4733, 0.7285], ["O", 0.1517, 0.9891, 0.7001], ["O", 0.0733, 0.5692, 0.5929], ["O", 0.6262, 0.1749, 0.8896], ["O", 0.9671, 0.5755, 0.7757], ["O", 0.8146, 0.8081, 0.4978], ["Tm", 0.2132, 0.0159, 0.5388], ["O", 0.3696, 0.0929, 0.5635], ["Tm", 0.0654, 0.1612, 0.7244], ["O", 0.4666, 0.6363, 0.9453], ["O", 0.3262, 0.0293, 0.7928], ["O", 0.9975, 0.8177, 0.5905], ["O", 0.6426, 0.694, 0.7125], ["O", 0.4727, 0.2014, 0.8135], ["O", 0.7522, 0.4092, 0.8897], ["O", 0.4679, 0.2823, 0.9481], ["Tm", 0.8509, 0.3418, 0.6884], ["Tm", 0.9538, 0.974, 0.9164], ["O", 0.6665, 0.6785, 0.882], ["Tm", 0.3075, 0.7349, 0.7871], ["O", 0.6799, 0.6787, 0.9801], ["Tm", 0.826, 0.708, 0.9208], ["Tm", 0.3289, 0.0221, 0.7225], ["O", 0.1086, 0.0138, 0.8781], ["Tm", 0.9558, 0.6736, 0.6365], ["O", 0.0019, 0.285, 0.9374], ["O", 0.5278, 0.0709, 0.738], ["Tm", 0.3793, 0.3677, 0.6948], ["Tm", 0.2882, 0.2219, 0.7912], ["O", 0.1258, 0.851, 0.7993], ["O", 0.2226, 0.4687, 0.6795], ["Tm", 0.817, 0.6661, 0.7391], ["O", 0.3655, 0.8237, 0.7277], ["Tm", 0.5212, 0.0061, 0.8117], ["O", 0.6155, 0.0189, 0.6054], ["Tm", 0.6047, 0.6504, 0.6448], ["O", 0.5688, 0.5274, 0.5948], ["Tm", 0.3067, 0.6664, 0.6749], ["O", 0.1864, 0.6645, 0.7368], ["Tm", 0.9443, 0.9027, 0.5329], ["O", 0.9486, 0.0281, 0.7505], ["O", 0.6154, 0.1158, 0.9849], ["O", 0.0338, 0.3169, 0.578], ["Tm", 0.4103, 0.5454, 0.5584], ["O", 0.2879, 0.7979, 0.8993], ["O", 0.974, 0.3315, 0.7444], ["O", 0.7789, 0.1946, 0.5039], ["O", 0.8829, 0.8081, 0.7864], ["O", 0.8918, 0.8389, 0.8713], ["O", 0.4208, 0.0423, 0.8853], ["Tm", 0.7259, 0.7964, 0.8268], ["O", 0.7099, 0.1096, 0.8026], ["Tm", 0.5479, 0.8581, 0.7112], ["O", 0.4606, 0.5517, 0.6899], ["Tm", 0.7683, 0.2264, 0.8547], ["Tm", 0.1805, 0.7196, 0.5762], ["O", 0.2285, 0.2289, 0.499], ["O", 0.7321, 0.1965, 0.7151], ["O", 0.8497, 0.5406, 0.9582], ["Tm", 0.6046, 0.2428, 0.7663], ["Tm", 0.4056, 0.4644, 0.935], ["O", 0.253, 0.5072, 0.9024], ["Tm", 0.5935, 0.1182, 0.6693], ["O", 0.2544, 0.8945, 0.5915], ["O", 0.3508, 0.9121, 0.4844], ["O", 0.9782, 0.7977, 0.954], ["O", 0.9504, 0.3435, 0.846], ["Tm", 0.9382, 0.1687, 0.6044], ["O", 0.3043, 0.4166, 0.9872], ["Tm", 0.6218, 0.3557, 0.6086], ["Tm", 0.0113, 0.702, 0.823], ["Tm", 0.4329, 0.9477, 0.6065], ["O", 0.7118, 0.6135, 0.7991], ["O", 0.5109, 0.2871, 0.6557], ["O", 0.9267, 0.7614, 0.6973], ["Tm", 0.8663, 0.4219, 0.7879], ["O", 0.0383, 0.036, 0.4982], ["O", 0.5775, 0.2556, 0.5582], ["Tm", 0.1662, 0.6625, 0.9067], ["O", 0.7779, 0.9732, 0.9509], ["Tm", 0.481, 0.7734, 0.8897], ["O", 0.2653, 0.207, 0.7217], ["O", 0.315, 0.6788, 0.5211], ["Tm", 0.4095, 0.2498, 0.531], ["O", 0.3047, 0.3892, 0.5625], ["O", 0.0895, 0.0892, 0.9731], ["O", 0.4321, 0.5928, 0.7985], ["Tm", 0.665, 0.0983, 0.5429], ["O", 0.6171, 0.9085, 0.866], ["O", 0.321, 0.6319, 0.6083], ["Tm", 0.2761, 0.9497, 0.8575], ["O", 0.7808, 0.2785, 0.6271], ["O", 0.1426, 0.827, 0.5148], ["O", 0.105, 0.1483, 0.8005], ["Tm", 0.5949, 0.0169, 0.9198], ["Tm", 0.448, 0.2314, 0.8792], ["O", 0.1893, 0.6372, 0.8349], ["O", 0.9264, 0.0169, 0.6482], ["O", 0.4702, 0.4297, 0.8706], ["Tm", 0.1383, 0.3822, 0.5317], ["Tm", 0.7817, 0.9175, 0.6259], ["O", 0.0836, 0.0628, 0.5817], ["Tm", 0.9962, 0.9885, 0.8141], ["O", 0.4835, 0.3733, 0.7487], ["O", 0.492, 0.7915, 0.6455], ["O", 0.1344, 0.6275, 0.9799], ["Tm", 0.0813, 0.8233, 0.7249], ["O", 0.2277, 0.4059, 0.7785], ["O", 0.6939, 0.9563, 0.6852], ["O", 0.7712, 0.7252, 0.626], ["O", 0.1397, 0.761, 0.6575], ["O", 0.4656, 0.4412, 0.4995], ["Tm", 0.5634, 0.5443, 0.749], ["Tm", 0.3037, 0.4795, 0.835], ["Tm", 0.0963, 0.9423, 0.6333], ["Tm", 0.9229, 0.4369, 0.9067], ["O", 0.093, 0.5251, 0.4905], ["O", 0.417, 0.8385, 0.8285], ["Tm", 0.0903, 0.4182, 0.6325], ["Tm", 0.6364, 0.5047, 0.8522], ["O", 0.828, 0.0164, 0.5664], ["Tm", 0.1095, 0.4896, 0.7361], ["O", 0.5295, 0.0836, 0.4944]]}, "structure_after_r2scan": {"lattice_angstrom": [[11.361, 0.0, 0.0], [0.0, 11.361, 0.0], [0.0, 0.0, 31.25]], "sites_fractional": [["Ge", 0.0498, 0.0463, 0.443], ["Ge", 0.1991, 0.2063, 0.4445], ["Ge", 0.991, 0.4858, 0.4496], ["Ge", 0.2531, 0.7688, 0.4821], ["Ge", 0.4612, 0.9834, 0.4562], ["Ge", 0.7951, 0.2654, 0.4588], ["Ge", 0.5234, 0.516, 0.4577], ["Ge", 0.7292, 0.7315, 0.4587], ["Ge", 0.122, 0.3727, 0.4036], ["Ge", 0.3683, 0.1222, 0.4065], ["Ge", 0.1332, 0.8642, 0.41], ["Ge", 0.3682, 0.6307, 0.4144], ["Ge", 0.6353, 0.3716, 0.4118], ["Ge", 0.8767, 0.1239, 0.405], ["Ge", 0.612, 0.8688, 0.4133], ["Ge", 0.8684, 0.6263, 0.4101], ["Ge", 0.9972, 0.2491, 0.36], ["Ge", 0.2485, 0.9932, 0.3621], ["Ge", 0.9989, 0.7478, 0.365], ["Ge", 0.2534, 0.5035, 0.3648], ["Ge", 0.5021, 0.2508, 0.3656], ["Ge", 0.7417, 0.9943, 0.3659], ["Ge", 0.4936, 0.7468, 0.365], ["Ge", 0.7497, 0.4991, 0.3639], ["Ge", 0.125, 0.125, 0.3181], ["Ge", 0.375, 0.375, 0.3181], ["Ge", 0.125, 0.625, 0.3181], ["Ge", 0.375, 0.875, 0.3181], ["Ge", 0.625, 0.125, 0.3181], ["Ge", 0.875, 0.375, 0.3181], ["Ge", 0.625, 0.625, 0.3181], ["Ge", 0.875, 0.875, 0.3181], ["Ge", 0.0, 0.0, 0.2727], ["Ge", 0.25, 0.25, 0.2727], ["Ge", 0.0, 0.5, 0.2727], ["Ge", 0.25, 0.75, 0.2727], ["Ge", 0.5, 0.0, 0.2727], ["Ge", 0.75, 0.25, 0.2727], ["Ge", 0.5, 0.5, 0.2727], ["Ge", 0.75, 0.75, 0.2727], ["Ge", 0.125, 0.375, 0.2272], ["Ge", 0.375, 0.125, 0.2272], ["Ge", 0.125, 0.875, 0.2272], ["Ge", 0.375, 0.625, 0.2272], ["Ge", 0.625, 0.375, 0.2272], ["Ge", 0.875, 0.125, 0.2272], ["Ge", 0.625, 0.875, 0.2272], ["Ge", 0.875, 0.625, 0.2272], ["Ge", 0.0, 0.25, 0.1818], ["Ge", 0.25, 0.0, 0.1818], ["Ge", 0.0, 0.75, 0.1818], ["Ge", 0.25, 0.5, 0.1818], ["Ge", 0.5, 0.25, 0.1818], ["Ge", 0.75, 0.0, 0.1818], ["Ge", 0.5, 0.75, 0.1818], ["Ge", 0.75, 0.5, 0.1818], ["Ge", 0.125, 0.125, 0.1363], ["Ge", 0.375, 0.375, 0.1363], ["Ge", 0.125, 0.625, 0.1363], ["Ge", 0.375, 0.875, 0.1363], ["Ge", 0.625, 0.125, 0.1363], ["Ge", 0.875, 0.375, 0.1363], ["Ge", 0.625, 0.625, 0.1363], ["Ge", 0.875, 0.875, 0.1363], ["Ge", 0.9993, 0.0009, 0.0891], ["Ge", 0.2489, 0.2512, 0.091], ["Ge", 0.9963, 0.4979, 0.0936], ["Ge", 0.2519, 0.7562, 0.0921], ["Ge", 0.4922, 0.0017, 0.0899], ["Ge", 0.7483, 0.2566, 0.0885], ["Ge", 0.5011, 0.5009, 0.0895], ["Ge", 0.7485, 0.7544, 0.0932], ["Ge", 0.1112, 0.3662, 0.0478], ["Ge", 0.3562, 0.1165, 0.0433], ["Ge", 0.1428, 0.8883, 0.0451], ["Ge", 0.3865, 0.6438, 0.0474], ["Ge", 0.6237, 0.3802, 0.0394], ["Ge", 0.876, 0.131, 0.0429], ["Ge", 0.6153, 0.8661, 0.0474], ["Ge", 0.8852, 0.6361, 0.0518], ["Ge", 0.0232, 0.2224, 0.992], ["Ge", 0.2361, 0.0048, 0.9852], ["Ge", 0.0337, 0.7359, 0.0054], ["Ge", 0.2286, 0.523, 0.0178], ["Ge", 0.507, 0.2223, 0.001], ["Ge", 0.7294, 0.009, 0.0054], ["Ge", 0.5266, 0.7212, 0.9865], ["Ge", 0.7526, 0.5389, 0.0043], ["O", 0.0041, 0.2281, 0.6656], ["O", 0.624, 0.6245, 0.4789], ["O", 0.9019, 0.089, 0.871], ["O", 0.6375, 0.8666, 0.7748], ["O", 0.6862, 0.3448, 0.8112], ["O", 0.9498, 0.4789, 0.6703], ["Tm", 0.7601, 0.0033, 0.7454], ["O", 0.4189, 0.0092, 0.6665], ["O", 0.2562, 0.2637, 0.8593], ["O", 0.9666, 0.6025, 0.888], ["O", 0.5184, 0.8464, 0.9533], ["Tm", 0.0755, 0.1997, 0.8663], ["O", 0.901, 0.3734, 0.4739], ["O", 0.7453, 0.452, 0.7299], ["O", 0.1404, 0.9654, 0.7011], ["O", 0.0771, 0.5318, 0.5879], ["O", 0.6196, 0.1629, 0.8927], ["O", 0.9555, 0.5564, 0.7778], ["O", 0.8056, 0.8054, 0.4977], ["Tm", 0.2041, 0.0063, 0.54], ["O", 0.357, 0.0848, 0.5654], ["Tm", 0.0584, 0.1432, 0.726], ["O", 0.4681, 0.6222, 0.9472], ["O", 0.3179, 0.0133, 0.7935], ["O", 0.984, 0.7911, 0.5894], ["O", 0.6313, 0.6739, 0.7141], ["O", 0.4663, 0.1821, 0.8154], ["O", 0.7444, 0.3939, 0.8929], ["O", 0.456, 0.2649, 0.9508], ["Tm", 0.8398, 0.3206, 0.6898], ["Tm", 0.9512, 0.9632, 0.9189], ["O", 0.6663, 0.6644, 0.8838], ["Tm", 0.2981, 0.719, 0.7878], ["O", 0.6805, 0.6707, 0.983], ["Tm", 0.8223, 0.698, 0.9223], ["Tm", 0.3186, 0.0021, 0.7233], ["O", 0.1051, 0.0062, 0.8821], ["Tm", 0.9433, 0.6504, 0.6366], ["O", 0.0, 0.2763, 0.94], ["O", 0.5206, 0.0506, 0.7396], ["Tm", 0.3709, 0.3523, 0.6951], ["Tm", 0.2831, 0.208, 0.7917], ["O", 0.1188, 0.8395, 0.8056], ["O", 0.2114, 0.4568, 0.6819], ["Tm", 0.8066, 0.644, 0.7388], ["O", 0.3575, 0.8034, 0.7277], ["Tm", 0.5132, 0.9876, 0.8119], ["O", 0.6039, 0.0076, 0.6062], ["Tm", 0.5902, 0.6325, 0.6466], ["O", 0.563, 0.5134, 0.5945], ["Tm", 0.2885, 0.6499, 0.677], ["O", 0.1643, 0.658, 0.7396], ["Tm", 0.9407, 0.8959, 0.5354], ["O", 0.9477, 0.0014, 0.7522], ["O", 0.6096, 0.1037, 0.9867], ["O", 0.0342, 0.2886, 0.5798], ["Tm", 0.406, 0.5368, 0.5594], ["O", 0.2834, 0.7854, 0.9018], ["O", 0.9666, 0.3148, 0.7449], ["O", 0.7701, 0.1863, 0.5035], ["O", 0.8827, 0.7889, 0.7849], ["O", 0.8902, 0.8296, 0.8723], ["O", 0.4167, 0.0236, 0.8867], ["Tm", 0.7224, 0.7791, 0.827], ["O", 0.7076, 0.0934, 0.804], ["Tm", 0.5414, 0.8416, 0.7125], ["O", 0.448, 0.5342, 0.6912], ["Tm", 0.7609, 0.2108, 0.8567], ["Tm", 0.1716, 0.7027, 0.5779], ["O", 0.2203, 0.2253, 0.5002], ["O", 0.7245, 0.1778, 0.7166], ["O", 0.8485, 0.5301, 0.9602], ["Tm", 0.5968, 0.2257, 0.7677], ["Tm", 0.4035, 0.4504, 0.9381], ["O", 0.2501, 0.497, 0.9067], ["Tm", 0.5852, 0.1028, 0.6702], ["O", 0.2445, 0.8811, 0.5914], ["O", 0.3419, 0.9059, 0.4838], ["O", 0.9806, 0.7874, 0.9553], ["O", 0.941, 0.3284, 0.848], ["Tm", 0.9278, 0.1457, 0.6059], ["O", 0.3033, 0.4101, 0.9924], ["Tm", 0.6156, 0.3415, 0.6091], ["Tm", 0.0063, 0.6833, 0.8248], ["Tm", 0.4236, 0.9331, 0.6078], ["O", 0.7026, 0.598, 0.8], ["O", 0.5046, 0.2736, 0.6566], ["O", 0.9173, 0.7394, 0.6964], ["Tm", 0.8572, 0.4023, 0.789], ["O", 0.033, 0.0295, 0.4972], ["O", 0.5681, 0.2465, 0.5576], ["Tm", 0.1608, 0.6517, 0.9092], ["O", 0.7754, 0.9612, 0.9537], ["Tm", 0.475, 0.7605, 0.8905], ["O", 0.2517, 0.1884, 0.7228], ["O", 0.3118, 0.6694, 0.5198], ["Tm", 0.396, 0.2412, 0.5335], ["O", 0.3001, 0.3824, 0.564], ["O", 0.0897, 0.0831, 0.9772], ["O", 0.4231, 0.5762, 0.8009], ["Tm", 0.6563, 0.0874, 0.5449], ["O", 0.6115, 0.8911, 0.8669], ["O", 0.3196, 0.6248, 0.6092], ["Tm", 0.2668, 0.9352, 0.8575], ["O", 0.7702, 0.2537, 0.628], ["O", 0.1344, 0.8184, 0.5147], ["O", 0.0964, 0.134, 0.8026], ["Tm", 0.5911, 0.0018, 0.9204], ["Tm", 0.4403, 0.2148, 0.8809], ["O", 0.1832, 0.6223, 0.8378], ["O", 0.916, 0.9915, 0.6493], ["O", 0.4639, 0.414, 0.8738], ["Tm", 0.1235, 0.3968, 0.5388], ["Tm", 0.7679, 0.896, 0.6269], ["O", 0.0598, 0.0264, 0.5794], ["Tm", 0.9855, 0.9749, 0.8186], ["O", 0.4704, 0.3533, 0.7502], ["O", 0.4936, 0.7836, 0.6454], ["O", 0.1359, 0.6229, 0.9837], ["Tm", 0.048, 0.8212, 0.7329], ["O", 0.219, 0.3936, 0.781], ["O", 0.6858, 0.9404, 0.6861], ["O", 0.7593, 0.7028, 0.628], ["O", 0.1278, 0.7293, 0.6506], ["O", 0.4604, 0.4364, 0.4987], ["Tm", 0.5522, 0.5255, 0.7509], ["Tm", 0.2971, 0.465, 0.8379], ["Tm", 0.0849, 0.9151, 0.6345], ["Tm", 0.9164, 0.4245, 0.9076], ["O", 0.0836, 0.5289, 0.49], ["O", 0.4086, 0.8219, 0.8296], ["Tm", 0.0825, 0.3901, 0.636], ["Tm", 0.63, 0.4895, 0.8543], ["O", 0.8161, 0.0027, 0.5677], ["Tm", 0.1008, 0.4758, 0.7393], ["O", 0.5229, 0.0686, 0.496]]}, "definitions": "The barrier for holes is the channel's valence edge less the insulator's, and that for electrons is the insulator's conduction edge less the channel's. By our own rule, the glass's valence edge passes over one filled level for every 20 anions, which in oxides usually puts it 0.2 to 0.7 eV under the highest, and with nitrogen can put it further. Its conduction edge passes over up to as many empty levels that are spread over fewer than ten atoms.", "run_times": ["r²SCAN and HSE06 on the channel's crystal in our DFT code (8 atoms): 44 s on 16 vCPUs (Intel Xeon).", "melt, quench and vibrations of the glass with PET-MAD, 6 runs (100 atoms): 1,040 to 2,305 s each on 4 vCPUs (AMD EPYC, Intel Xeon).", "r²SCAN relaxation of the glass in our DFT code, 6 runs (100 atoms): 101 to 878 s each on 16 vCPUs (AMD EPYC, Intel Xeon).", "levels of the glass in our DFT code, once with HSE06 and twice with dielectric-dependent PBE0, 6 runs (100 atoms): 205 to 472 s each on 16 vCPUs (AMD EPYC, Intel Xeon).", "melt and quench of the insulator on the channel with PET-MAD, 10 runs (224 atoms): 581 to 1,206 s each on 16 vCPUs (Intel Xeon).", "r²SCAN relaxation of the stack in our DFT code, 10 runs (224 atoms): 306 to 736 s each on 16 vCPUs (AMD EPYC, Intel Xeon)."]}